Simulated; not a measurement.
{"formula": "Al2O3", "space_group": "Pna2_1", "property": "point defect", "of": {"defect": "O vacancy", "site": ["O", "4a", 0.0186, 0.1685, 0.1411]}, "method": {"name": "DD-RSH-CAM supercell at one k-point, with the atoms held where r²SCAN left them after a search in PBEsol, and corrected for its size", "program": "VASP 6.6.1, with our DFT code for the band gap and the permittivities, and pydefect 0.10.1 for the correction", "known_error": "Seven anion vacancies' levels were 0.2 eV from measured ones on average."}, "notes": ["Only the nearest neighbours are listed, so longer bonds may be left out.", "The remaining notes are on the crystal's structure and ground state.", "A real form can lie above another if it is made at high pressure or temperature. DFT can also misrank two forms, as r²SCAN puts rutile above anatase, and hcp Co above bcc.", "The gap in r²SCAN is typically 20 to 30% too narrow, by our tests."], "caution": "Some of these results are doubtful; see the notes after them.", "structure": {"cell": {"a": 4.837, "b": 8.312, "c": 8.937}, "sites": [["Al", "4a", 0.1732, 0.0305, 0], ["Al", "4a", 0.1837, 0.66, 0.0098], ["Al", "4a", 0.1861, 0.346, 0.7881], ["Al", "4a", 0.177, 0.3476, 0.2007], ["O", "4a", 0.0204, 0.8243, 0.1288], ["O", "4a", 0.0216, 0.4881, 0.6353], ["O", "4a", 0.0186, 0.1685, 0.1411], ["O", "4a", 0.1567, 0.6686, 0.3742], ["O", "4a", 0.157, 0.999, 0.4054], ["O", "4a", 0.1567, 0.3388, 0.3997]], "relaxed_in": "r²SCAN", "starting_structure": "a measured one from the Crystallography Open Database"}, "values": {"host_band_gap_eV": 9.08, "stable_charges": [2, 1, 0, -1, -2], "transition_levels": [{"charges": "+2/+1", "above_valence_band_eV": 4.56, "below_conduction_band_eV": 4.52}, {"charges": "+1/0", "above_valence_band_eV": 4.72, "below_conduction_band_eV": 4.36}, {"charges": "0/-1", "above_valence_band_eV": 8.06, "below_conduction_band_eV": 1.02}, {"charges": "-1/-2", "above_valence_band_eV": 8.54, "below_conduction_band_eV": 0.53}]}, "ground_state": {"method": "r²SCAN", "program": "our DFT code", "energy_above_hull_meV_per_atom": 25, "magnetic_order": "none"}, "notes_on_the_results": {"notes": ["Charges from +2 to −2 were calculated, in a supercell of 80 atoms whose images lie 9.6 Å apart. There, at one mean-value k-point, away from Γ, VASP relaxed 16 defect structures with PBEsol, and then, with r²SCAN, the best at each charge that the defect held. A relaxation stops, often at its first step in the second functional, once it is predicted to gain under 4 meV more in the first or 8 meV in the second, and that gain is counted. One that runs out of steps may have up to 50 meV left. The size correction (after Kumagai and Oba) uses a static permittivity of 11.0 to 11.5 by axis. Of three sites it is on the one that is lowest at a charge of +2, by 0.07 and 1.08 eV in PBEsol. Its other charges were started only there, and on another site its levels may differ. Of the six sites that O has, only three were calculated.", "VASP then ran DD-RSH-CAM on five of the defect's structures and on the perfect cell, with the atoms held. Those are the states that were stable in r²SCAN or might become so, and the hybrid hasn't tested any other charge. The valence-band top is the perfect cell's highest level, moved by r²SCAN's step from its k-point to the true top, and the gap of 9.1 eV is DD-RSH-CAM's by our DFT code. DD-RSH-CAM's share of exact exchange falls from 100% at short range to 33% at long range, which is the inverse of the crystal's electronic permittivity, and is half way between at 0.3 Å.", "As the Fermi level rises through the gap, the defect's charge goes from +2 to +1, then 0, then −1, then −2. (+2/+1) lies 4.56 eV above the valence-band top and 4.52 eV below the conduction-band bottom. (+1/0) lies 4.72 eV above the valence-band top and 4.36 eV below the conduction-band bottom. (0/−1) lies 8.06 eV above the valence-band top and 1.02 eV below the conduction-band bottom. (−1/−2) lies 8.54 eV above the valence-band top and 0.53 eV below the conduction-band bottom.", "Counting from the valence-band top, the study from r²SCAN's energies, in HSE06's gap of 7.0 eV, has (+2/+1) at 3.06 eV; (+1/0) at 3.39 eV; (0/−1) at 6.59 eV. That puts (+2/+1) 3.93 eV, (+1/0) 3.61 eV and (0/−1) 0.41 eV below HSE06's conduction-band bottom.", "At a charge of +2, one Al atom nearby moves 1.2 Å away from the site, and then has 6 O at 1.77 to 2.15 Å. At a charge of +1, with one unpaired electron and 45% of the atoms' spin on one Al, one Al atom nearby moves 1.2 Å away from the site, and then has 5 O at 1.77 to 2.10 Å. At a charge of 0, its 3 nearest Al (at first 1.74 to 1.86 Å away) move by up to 0.1 Å outwards and 0.2 Å inwards. At a charge of −1, with one unpaired electron and 54% of the atoms' spin on three Al, its 3 nearest Al (at first 1.74 to 1.86 Å away) move by up to 0.3 Å inwards. At a charge of −2, its 3 nearest Al (at first 1.74 to 1.86 Å away) move by up to 0.4 Å inwards.", "The charge +1 is stable by only 0.08 eV, which is within this method's error, so it may not be stable at all. In our tests on nine oxides of Zn, Cd or main-group metals, DD-RSH-CAM's gap was always wider than the measured one, by 0.7 eV on average. So this gap may be too wide, and levels may lie nearer one edge or both than is given.", "The remaining notes are on the crystal's structure and ground state.", "The crystal lies 25 meV per atom above another structure of this formula, a measured one (COD 2300448) in space group R-3c."]}, "run_times": {"this_property": ["Our DFT code, r²SCAN DFPT permittivity and Born charges with their ground state (40 atoms, 24 k-points, further k-points of its own for the field's response): 20 s on 16 vCPUs (AMD EPYC).", "Our DFT code, RPA@r²SCAN dielectric matrix at one q-point with its ground state (40 atoms, 2 k-points, 1,499 empty bands, 150 eV screening cutoff): 49 s on 16 vCPUs (AMD EPYC).", "Our DFT code, DD-RSH-CAM single point (40 atoms, 16 k-points): 92 s on 16 vCPUs (AMD EPYC).", "Our DFT code, r²SCAN single point (40 atoms, 24 k-points): 17 s on 4 vCPUs (AMD EPYC).", "Our DFT code, HSE06 single point (40 atoms, 16 k-points): 67 s on 16 vCPUs (AMD EPYC).", "Our DFT code, r²SCAN single point with band energies (40 atoms, 54 k-points, bands at 4 k-points): 10 s on 16 vCPUs (AMD EPYC).", "Our DFT code, r²SCAN DFPT Γ-point phonons, permittivity and Born charges with their ground state (40 atoms, 24 k-points, further k-points of its own for the field's response): 94 s on 16 vCPUs (AMD EPYC).", "pydefect, finite-size charge corrections, 20 runs: 1 to 4 s each on 4 vCPUs, summing to 41 s.", "Its runs, timed or not, include those on the perfect crystal, and the semilocal search for the defect's structures."]}}